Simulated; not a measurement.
{"formula": "CsNa2SbCl6", "space_group": "R3", "property": "band gap", "method": {"name": "HSE06, without phonons or spin–orbit coupling, but for the values that name the coupling", "program": "dft"}, "notes": ["HSE06's band edges were sought on its k-mesh, at points where the ground state's bands lie at or near their edges, and where its own levels pointed to a narrower gap. So a place that symmetry doesn't fix is usually taken from those bands, and is only rough.", "The change that spin–orbit coupling makes to the gap is from HSE06 made self-consistent with it.", "Coordinates of k are in the reciprocal axes of the conventional cell."], "values": {"band_gap_eV": 4.47, "gap_type": "indirect", "valence_top_at": "near k = (0.36, −0.34, 0.13)", "conduction_bottom_at": "zone-boundary point k = (0, 0, 1.5)", "least_direct_gap_eV": 4.57, "least_direct_gap_at": "near k = (0.43, −0.33, 0.28)", "band_gap_with_spin_orbit_eV": 4.24, "least_direct_gap_with_spin_orbit_eV": 4.29}, "structure": {"cell": {"a": 7.203, "c": 19.194}, "sites": [["Cs", "3a", 0, 0, 0], ["Na", "3a", 0, 0, 0.216], ["Na", "3a", 0, 0, 0.7435], ["Sb", "3a", 0, 0, 0.5476], ["Cl", "9b", -0.0078, 0.3301, 0.1452], ["Cl", "9b", 0.1326, 0.7784, 0.3022]], "relaxed_in": "r²SCAN+rVV10", "starting_structure": "a calculated one from the Alexandria database"}, "ground_state": {"method": "r²SCAN+rVV10", "program": "dft", "energy_above_hull_meV_per_atom": 55, "band_gap_eV": 3.86, "band_gap_with_spin_orbit_eV": 3.64, "magnetic_order": "none"}, "notes_on_the_results": {"on_the_method": {"known_error": "In our tests on ten ionic halides to which it gave 4 to 6 eV, HSE06 was 1.1 to 2.6 eV narrower than the measured band gap."}}, "run_times": {"this_property": ["HSE06 single point with band energies, 2 runs (10 atoms): 27 s (16 k-points, bands at 5 k-points) and 34 s (25 k-points, bands at 6 k-points) on 16 vCPUs (Intel Xeon).", "HSE06+SOC single point with band energies (10 atoms, 16 k-points, bands at 5 k-points): 3.0 min on 16 vCPUs (Intel Xeon).", "Together these used 65 vCPU-minutes."]}}